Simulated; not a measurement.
{"formula": "SbSeI", "space_group": "Pnma", "property": "the optical frequencies, with the atoms that move in each", "method": {"name": "lattice dynamics at Γ, starting from the crystal as relaxed in r²SCANh", "program": "our DFT code", "run_in": "r²SCANh", "as_run": ["Our DFT code calculated the vibrations at Γ by perturbation theory in r²SCANh, for the relaxed crystal. The force constants come from a coarser k-mesh than usual, and are corrected by the change that r²SCAN shows between the two."], "in_general": "The harmonic frequencies at the zone centre of the primitive cell are calculated in the ground state's own method and magnetic order, for a metal or an insulator. They leave out the longitudinal shift, anharmonicity and the rest of the zone, so they can't show that a crystal is stable. Against 15 or more crystals' measurements, r²SCAN's and HSE06's highest frequency was typically 2 or 3% off, more if soft. Our DFT code gives the force constants, or VASP the forces on displaced atoms, from which our own scripts take them. The scripts impose the crystal's symmetry and the acoustic sum rule, and find the modes."}, "notes": ["Our DFT code calculated the vibrations at Γ by perturbation theory in r²SCANh, for the relaxed crystal. The force constants come from a coarser k-mesh than usual, and are corrected by the change that r²SCAN shows between the two."], "caution": "Some of these results are doubtful; see the notes after them.", "values": {"lowest_optical_vibration_at_Γ_in_cm⁻¹": 12, "highest_vibration_at_Γ_without_the_longitudinal_shift_in_cm⁻¹": 228}, "structure": {"cell": {"a": 9.067, "b": 4.168, "c": 10.745}, "sites": [["Sb", "4c", 0.1052, 0.25, 0.1292], ["Se", "4c", 0.3383, 0.25, 0.4595], ["I", "4c", 0.019, 0.25, 0.6805]], "relaxed_in": "r²SCANh", "starting_structure": "a measured one from the Crystallography Open Database"}, "notes_on_the_results": {"notes": ["Optical vibrations at Γ in cm⁻¹, each with the element that has the largest share of its kinetic energy: 12 (57% Sb), 14 (82% Sb), 26 (44% I), 34 (70% I), 34 (99% Sb), 37 (70% I), 38 (80% I), 41 (55% Sb), 42 (99% Sb), 54 (90% I), 60 (68% I), 63 (64% I), 65 (58% I), 66 (95% I), 68 (97% I), 96 (47% Sb), 103 (51% Sb), 103 (56% I), 107 (59% I), 120 (36% Se), 121 (78% Se), 122 (74% Se), 127 (47% Se), 133 (96% Se), 135 (96% Se), 167 (60% Se), 176 (60% Se), 180 (55% Se), 181 (54% Sb), 217 (70% Se), 220 (70% Se), 226 (58% Se), 228 (59% Se). In a polar crystal these are the transverse frequencies.", "The lowest frequency is too near zero to tell whether the crystal would distort, since for such a vibration a real one under 20 cm⁻¹ can't be told from an imaginary one.", "Each element's frequency in cm⁻¹, if one of its atoms moved in every primitive cell, all in step, with the other atoms held, as a root mean square over sites and directions: Sb 115, Se 152 and I 70. The root mean square of all the frequencies at Γ, with the three acoustic ones as zero, is 117 cm⁻¹."], "on_the_method": {"caveats": ["The lowest frequency is too near zero to tell whether the crystal would distort, since for such a vibration a real one under 20 cm⁻¹ can't be told from an imaginary one."]}}, "run_times": {"this_calculation": ["Our DFT code, r²SCANh DFPT Γ-point phonons with their ground state (12 atoms, 8 k-points): 13 min on 16 vCPUs (Intel Xeon).", "Our DFT code, r²SCAN DFPT Γ-point phonons with their ground state (12 atoms, 8 k-points): 4.7 min on 4 vCPUs (Intel Xeon).", "Our DFT code, r²SCAN DFPT Γ-point phonons with their ground state (12 atoms, 40 k-points): 2.5 min on 16 vCPUs (AMD EPYC).", "Together these used 4.4 vCPU-hours."]}}